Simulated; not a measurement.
{"formula": "Cd3BeTe4", "space_group": "I-42m", "property": "point defect", "of": {"defect": "Dy on Cd's site", "site": ["Cd", "2a", 0, 0, 0]}, "method": {"name": "HSE06 supercell at one k-point, with the atoms held where r²SCAN+rVV10 left them after a search in PBEsol, and corrected for its size, with the 4f electrons of Dy held in the core, as many as Dy³⁺ has", "program": "VASP 6.6.1, with our DFT code for the band gap and the permittivities, and pydefect 0.10.1 for the correction", "known_error": "This sort of defect wasn't checked systematically, but donors' levels deeper than 0.1 eV were 0.3 eV from measured ones on average, and anion vacancies' 0.5 eV; any level at which the 4f shell of Dy gains or loses an electron is missing, and so is any charge that needs one."}, "notes": ["Charges from +1 to −1 were calculated, in a supercell of 48 atoms whose images lie 11.8 Å apart. There, at one mean-value k-point, away from Γ, VASP relaxed twelve defect structures with PBEsol, and then, with r²SCAN+rVV10, the best at each charge that the defect held. A relaxation stops, often at its first step in the second functional, once it is predicted to gain under 4 meV more in the first or 8 meV in the second, and that gain is counted. One that runs out of steps may have up to 50 meV left. The size correction (after Kumagai and Oba) uses a static permittivity of 10.1 to 10.4 by axis. Of two sites it is on the one that is lowest at a charge of +1, by 0.08 eV in PBEsol. Its other charges were started only there, and on another site its levels may differ.", "Only the nearest neighbours are listed, so longer bonds may be left out.", "A shallow level's depth isn't the hybrid's own, since the model takes its mass and permittivity from the study in r²SCAN.", "The remaining notes are on the crystal's structure and ground state.", "The gap in r²SCAN+rVV10 is typically 20 to 30% too narrow, by our tests.", "With spin–orbit coupling a gap in r²SCAN+rVV10 is usually too narrow, so it needn't be nearer the real one than the gap without."], "structure": {"cell": {"a": 6.305, "c": 12.496}, "sites": [["Cd", "2a", 0, 0, 0], ["Cd", "4d", 0, 0.5, 0.25], ["Be", "2b", 0, 0, 0.5], ["Te", "8i", 0.2248, 0.2248, 0.3857]], "relaxed_in": "r²SCAN+rVV10", "starting_structure": "a calculated one from the Alexandria database"}, "values": {"host_band_gap_eV": 2.07, "stable_charges": [1, 0], "transition_levels": [{"charges": "+1/0", "above_valence_band_eV": 2.05, "below_conduction_band_eV": 0.02, "kind": "shallow donor"}]}, "ground_state": {"method": "r²SCAN+rVV10", "program": "our DFT code", "energy_above_hull_meV_per_atom": 15, "magnetic_order": "none"}, "notes_on_the_results": {"notes": ["VASP then ran HSE06 on four of the defect's structures and on the perfect cell, with the atoms held. Those are the states that were stable in r²SCAN or might become so, and the hybrid hasn't tested any other charge. The valence-band top is the perfect cell's highest level, moved by r²SCAN's step from its k-point to the true top, and the gap of 2.1 eV is HSE06's by our DFT code. These values leave out spin–orbit coupling, which narrows the ground state's gap by 0.27 eV.", "As the Fermi level rises through the gap, the defect's charge goes from +1 to 0. (+1/0) is shallow: no deeper state of its electron was found, and a hydrogen-like model with a calculated band mass of 0.14 free-electron masses binds it by roughly 0.018 eV. No negative state was found to be stable in the gap (though the crossing (+1/−1) lies only 0.03 eV inside the conduction band).", "Counting from the valence-band top, the study from r²SCAN+rVV10's energies, in the same gap, has (+1/−1) at 1.97 eV.", "At a charge of +1, it has 4 Te at 2.94 Å, where Cd had 4 Te at 2.84 Å.", "The 4f electrons of Dy are held in the core, so any band edge, level or trapping that they would bring is left out. At a charge of −1 the extra electrons spread widely from each of the search's usual starting structures that settled in PBEsol, whose conduction band lies too low. So four distorted starting structures were relaxed again at a k-point where that band lies 0.33 eV higher. The lowest structure that kept those electrons localised was relaxed in r²SCAN+rVV10 at the usual k-point, and kept them there too."]}, "run_times": {"this_property": ["Our DFT code, r²SCAN single point, 2 runs (8 atoms): 8 s (36 k-points) and 11 s (147 k-points) on 4 vCPUs (AMD EPYC).", "Our DFT code, r²SCAN single point with band energies, 2 runs (8 atoms, 36 k-points): 7 s (bands at 3 k-points) and 16 s (bands at 39 k-points) on 4 vCPUs (AMD EPYC).", "Our DFT code, HSE06 single point with band energies (8 atoms, 75 k-points, bands at 2 k-points): 69 s on 16 vCPUs (AMD EPYC).", "Our DFT code, r²SCAN single point with band energies (8 atoms, 75 k-points, bands at 4 k-points): 9 s on 4 vCPUs (AMD EPYC).", "Our DFT code, r²SCAN DFPT Γ-point phonons, permittivity and Born charges with their ground state (8 atoms, 75 k-points, 6×6×6 k-mesh for the density and further k-points of its own for the field's response): 51 s on 16 vCPUs (AMD EPYC).", "pydefect, finite-size charge corrections, 20 runs: 2 to 3 s each on 4 vCPUs (AMD EPYC), summing to 42 s.", "Its runs, timed or not, include those on the perfect crystal, and the semilocal search for the defect's structures."]}}